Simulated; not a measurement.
{"formula": "Cs2TlSb2Cl9", "space_group": "P-3m1", "property": "electric field gradients and quadrupole couplings", "method": {"name": "r²SCAN+rVV10", "program": "dft", "known_error": "In our tests on 74 crystals, 83 quadrupole couplings of various elements lay typically 10% from the measured ones, and within 25% four times in five, though small ones can be far off."}, "notes": ["The gradients are for atoms at rest. Vzz is the tensor's principal value of largest size. A coupling is the size of eQVzz/h, for the isotope's tabulated quadrupole moment Q (Stone, IAEA, INDC(NDS)-0833, 2021). A site's number counts its element's sites in the structure's order.", "Spin–orbit coupling is left out, which can move the gradients at and beside Tl and Sb. In our tests it moved some heavy elements' by next to nothing, and Bi's in Bi₂Se₃ by over half.", "We haven't compared a gradient at Tl with measurement, so the known error doesn't cover it.", "The remaining notes are on the crystal's structure and ground state.", "Without spin–orbit coupling, the gap in r²SCAN+rVV10 of a halide of Tl or Pb is typically about 10% too narrow.", "With spin–orbit coupling a gap in r²SCAN+rVV10 is usually too narrow, so it needn't be nearer the real one than the gap without."], "structure": {"cell": {"a": 7.386, "c": 9.246}, "sites": [["Cs", "2d", "1/3", "2/3", 0.3327], ["Tl", "1a", 0, 0, 0], ["Sb", "2d", "1/3", "2/3", 0.8094], ["Cl", "3e", 0.5, 0, 0], ["Cl", "6i", 0.1675, 0.8325, 0.6639]], "relaxed_in": "r²SCAN+rVV10", "starting_structure": "a calculated one, made by putting other elements into a structure from the Materials Project or the Crystallography Open Database and relaxing it with the learned potential PET-OMat"}, "values": {"sites": {"Cs": {"Vzz_1e21_V_per_m2": 0.99, "asymmetry": 0.0, "isotope": "133Cs", "quadrupole_coupling_size_MHz": 0.082, "highest_NQR_line_MHz": 0.018}, "Tl": {"Vzz_1e21_V_per_m2": 1.03, "asymmetry": 0.0}, "Sb": {"Vzz_1e21_V_per_m2": -4.47, "asymmetry": 0.0, "isotope": "121Sb", "quadrupole_coupling_size_MHz": 58.7, "highest_NQR_line_MHz": 17.6}, "Cl1": {"Vzz_1e21_V_per_m2": 10.9, "asymmetry": 0.22, "Vzz_axis": "towards a neighbouring Sb", "isotope": "35Cl", "quadrupole_coupling_size_MHz": 21.5, "highest_NQR_line_MHz": 10.8}, "Cl2": {"Vzz_1e21_V_per_m2": 12.7, "asymmetry": 0.05, "Vzz_axis": "towards a neighbouring Sb", "isotope": "35Cl", "quadrupole_coupling_size_MHz": 25.1, "highest_NQR_line_MHz": 12.6}}}, "ground_state": {"method": "r²SCAN+rVV10", "program": "dft", "energy_above_hull_meV_per_atom": 18, "magnetic_order": "none"}, "notes_on_the_results": {"notes": ["By Löwdin's projections, Cl1's p orbital along the axis of Vzz holds 1.68 electrons, and the two across it 1.89 each on average; Cl2's p orbital along the axis of Vzz holds 1.63 electrons, and the two across it 1.88 each on average. These counts move charge from anions to cations, so they compare only between sites with like neighbours, and to about 0.03 electron. In our tests such counts followed large changes of a gradient, but not always those of about 10%."]}, "run_times": {"this_property": ["r²SCAN+rVV10 single point with electric field gradients (14 atoms, 100 k-points): 27 s on 4 vCPUs (Intel Xeon).", "r²SCAN+rVV10 single point (14 atoms, 100 k-points): 48 s on 4 vCPUs (Intel Xeon).", "Together these used 5.0 vCPU-minutes."]}}